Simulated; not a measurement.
{"formula": "C9H8AgN5O3S2", "space_group": "P2_1", "property": "orbital make-up of the electronic states", "method": {"name": "r²SCAN+rVV10, with Löwdin's projections of the states", "program": "our DFT code", "known_error": "In our tests on 61 crystals, our DFT code and VASP agreed within 0.05 eV on a centre and 1 point on a share nine times in ten, but another choice of orbitals often changes a share by 10 to 60% of itself, and typically moves a centre by 0.1 eV, or by 0.3 for an early metal's d and 0.7 for a metal's p."}, "notes": ["Our DFT code projects the states on free atoms' orbitals, made orthogonal by Löwdin's method, and our own script averages over energy, so counts and shares are approximate.", "A shell's centre is the mean energy of the middle 80% of its filled states, over all its element's atoms, and its marks are the means around their 10% and 90% points. Its count includes its share of the bonds, so a formally empty shell has one too.", "What a shell has below the lowest energy that is counted, as in the 2s bands of N, O and F, is left out, so its count can be short.", "Energies are from the valence-band top, and states are counted down to −12 eV. A shell may have gaps between its marks, so its centre is a mean and needn't be a level. Weight in a distant band can pull a mark far out, and the centre too.", "The shares of the highest filled and the lowest empty state are means over any states that are degenerate with them. Those within 0.3 eV can differ, since a flatter band nearby can outweigh that state.", "The rest of the states lies in shells that aren't named, such as most elements' outer s, or in no orbital, as between the atoms. Most metals' empty p shells aren't projected on, so their neighbours' counts and shares take in part of that weight.", "The remaining notes are on the crystal's structure and ground state.", "r²SCAN+rVV10 puts Cu's and Ag's filled d levels too high, so such a compound's gap is typically 0.6 to 1.1 eV too narrow, and can close."], "structure": {"cell": {"a": 7.182, "b": 8.708, "c": 9.999, "beta": 106.31}, "sites": [["Ag", "2a", 0.1482, 0.0006, 0.0346], ["C", "2a", 0.0482, 0.2157, 0.7665], ["C", "2a", 0.0936, 0.4814, 0.2893], ["C", "2a", 0.1073, 0.6704, 0.4605], ["C", "2a", 0.1572, 0.524, 0.428], ["C", "2a", 0.2149, 0.5013, 0.8098], ["C", "2a", 0.3276, 0.6655, 0.0503], ["C", "2a", 0.4345, 0.772, 0.2657], ["C", "2a", 0.4544, 0.0295, 0.7851], ["C", "2a", 0.4527, 0.1431, 0.6875], ["O", "2a", 0.2268, 0.1047, 0.3449], ["O", "2a", 0.3918, 0.1523, 0.1968], ["O", "2a", 0.4709, 0.2634, 0.3992], ["N", "2a", -0.0062, 0.2668, 0.6365], ["N", "2a", 0.0118, 0.075, 0.8091], ["N", "2a", 0.3248, 0.7855, 0.1336], ["N", "2a", 0.3636, 0.1735, 0.3151], ["N", "2a", 0.4356, 0.5402, 0.0832], ["H", "2a", 0.1247, 0.3693, 0.2544], ["H", "2a", 0.1507, 0.7138, 0.5665], ["H", "2a", 0.1113, 0.4929, 0.7067], ["H", "2a", 0.2412, 0.4453, 0.5052], ["H", "2a", 0.3638, 0.5117, 0.8048], ["H", "2a", 0.3696, 0.9251, 0.7583], ["H", "2a", 0.3684, 0.1322, 0.5797], ["H", "2a", 0.4267, 0.8664, 0.3349], ["S", "2a", 0.1545, 0.6738, 0.8869], ["S", "2a", 0.1882, 0.3287, 0.9037]], "relaxed_in": "r²SCAN+rVV10", "starting_structure": "a measured one from the Crystallography Open Database"}, "values": {"filled_shells": {"Ag 4d": {"electrons_per_atom": 9.9, "centre_eV": -1.84, "lower_mark_eV": -3.5, "upper_mark_eV": -0.5}, "C 2p": {"electrons_per_atom": 2.5, "centre_eV": -5.58, "lower_mark_eV": -9.1, "upper_mark_eV": -2.2}, "O 2p": {"electrons_per_atom": 4.5, "centre_eV": -3.3, "lower_mark_eV": -8.4, "upper_mark_eV": -0.6}, "N 2p": {"electrons_per_atom": 3.1, "centre_eV": -4.86, "lower_mark_eV": -9.3, "upper_mark_eV": -1.2}, "H 1s": {"electrons_per_atom": 0.6, "centre_eV": -6.23, "lower_mark_eV": -9.7, "upper_mark_eV": -3.1}, "S 3p": {"electrons_per_atom": 3.8, "centre_eV": -3.25, "lower_mark_eV": -7.0, "upper_mark_eV": -0.4}}, "shares_within_0.3_eV_of_the_valence_band_top_percent": {"O 2p": 37, "Ag 4d": 24, "S 3p": 18, "N 2p": 12, "C 2p": 5, "H 1s": 1, "the rest": 3}, "shares_within_0.3_eV_of_the_conduction_band_bottom_percent": {"C 2p": 60, "N 2p": 31, "O 2p": 2, "S 3p": 1, "the rest": 6}, "shares_of_the_highest_filled_state_percent": {"O 2p": 36, "Ag 4d": 23, "S 3p": 18, "N 2p": 13, "C 2p": 5, "H 1s": 1, "the rest": 3}, "shares_of_the_lowest_empty_state_percent": {"C 2p": 58, "N 2p": 31, "O 2p": 2, "S 3p": 2, "Ag 4d": 1, "the rest": 6}}, "ground_state": {"method": "r²SCAN+rVV10", "program": "our DFT code", "energy_above_hull_meV_per_atom": 398, "magnetic_order": "none"}, "notes_on_the_results": {"notes": ["The remaining notes are on the crystal's structure and ground state.", "Its volume ends 6% smaller than in the measured structure from which it began. The calculation leaves out thermal and zero-point expansion."]}, "run_times": {"this_property": ["Our DFT code, r²SCAN+rVV10 single point with density of states (56 atoms, 36 k-points, 336-point k-mesh for the density of states): 3.4 min on 16 vCPUs (AMD EPYC)."]}}